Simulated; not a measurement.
{"property": "binding energies and charge levels of a defect pair", "host": "zinc-blende GaAs", "formula": "GaAs", "space_group": "F-43m", "defect": "In on a site of Ga next to a vacancy of Ga", "symbol": "In_Ga–v_Ga", "method": "The defects' values and the gaps are calculated by DFT, and not measured. The main ones are the hybrid HSE06's, with r²SCAN's beside them where those were obtained. The program is the DFT code, a plane-wave PAW code, at 420 eV, with one mean-value k-point in each supercell. In every functional the cell is held at r²SCAN's lattice, and the host's sites and the distances between them are r²SCAN's. At each charge r²SCAN relaxed many starts in the small cell (sites, bonds made or broken, spins and random moves), and the best of those in the main cell. HSE06 then relaxed the best few at the charges that might be stable, with further starts where a carrier might settle on one atom. In the main cell the lowest states' energies add r²SCAN's change from that k-point to a 2×2×2 mesh. Charged cells have Kumagai and Oba's correction (Phys. Rev. B 89, 195205), by our own code, with the static permittivity. Band edges are the perfect crystal's in the same functional, a hybrid's from a coarse mesh plus r²SCAN's change to a fine one, and they aren't shifted to the measured gap. As a check of the size, r²SCAN's lowest structures were relaxed again in the large cell. There is no spin–orbit coupling, dispersion term or vibrational energy. Each run's spin is collinear and fixed. Open shells with no net spin were tried only on dangling bonds in a covalent crystal, or where some moments had turned over by themselves. Holes on separate anions were mostly tried only with parallel spins, so their net spin is undecided.", "known_error": "Against 60 measured levels of pairs, most of them in Si and none a deep one in an oxide, this method's HSE06 missed by 0.09 eV on average and by at most 0.42, so close levels or spins may be in the wrong order, and 14 of the 60 came out metastable or at or beyond a band's edge. Against 18 measured binding energies HSE06 missed by 0.21 eV on average and by at most 0.74, nearly always binding too strongly. Other functionals' values weren't checked against measurements. Levels in wide-gap oxides and nitrides are probably less sure, since they move with the share of exact exchange. The large cell moved about 95% of r²SCAN's levels and bindings by 0.09 eV or less, though it tends to move a layered host's further. Searching 61 defects again, with three times the random moves, found a lower state in HSE06 for 5 of them, by 0.2 to 0.5 eV, and at 7 of 183 stable charges.", "definitions": "The two parts are nearest neighbours of their kinds of site, and an interstitial lies beside its partner or on an atom beside it. A binding energy is the separate parts' energy less the pair's, so it's positive where they attract. At a fixed charge the parts share it in the cheapest way that their counted states allow, which may leave a hole (h⁺) or an electron (e⁻) to the crystal. At a given Fermi level each has its own stable charge, and electrons come and go at that level. A neutral defect is the lowest of its neutral state and its charged ones with their carriers given to the crystal, at the band's edge or self-trapped. Each charge has the lowest sites, shape and spin that were found for it, so a level may join states on unlike sites. Levels are thermodynamic. Stable charges, structures and unlabelled values are HSE06's. A level at or just beyond an edge is of a localised state, and may lie inside the real gap, above all where HSE06's is too narrow. Another functional's values are for the same charges, from its own valence band, and may lie outside its own gap. They're left out where no such state was obtained in it, or its lowest isn't counted. A state isn't counted if a carrier has over 30% of its weight spread on the far half of the atoms, so shallow, hydrogen-like levels are missing, and such a donor or acceptor shows as charged across the gap. Nor is one in which the host breaks down at an extreme charge, by joining its anions with more holes than the parts bring or by further atoms leaving their sites, though most that have a milder charge's shape do count, as do most pairs with v_O at +2. Such states weren't searched in full. A state's energy is its cell's less the perfect cell's, with its electrons exchanged at the valence band's top and no reservoir for its atoms. Its nearest atoms are in Å from its middle. An atom's moment is the spin in its share of the cell, which can be a neighbour's dangling bond's. A small v is a vacancy.", "notes_with_values_in_HSE06_unless_they_name_another_method": ["Some of these results are doubtful; see the notes after them."], "band_gap_eV": {"HSE06": 1.35, "r2SCAN": 0.96}, "binding_energies": {"at_fixed_charge": [{"reaction": "In_Ga(0) + v_Ga(0) → In_Ga–v_Ga(0)", "binding_eV": {"HSE06": 0.07}}, {"reaction": "In_Ga(0) + v_Ga(-1) → In_Ga–v_Ga(-1)", "binding_eV": {"HSE06": 0.11, "r2SCAN": 0.09, "r2SCAN_in_the_large_cell": 0.1}}, {"reaction": "In_Ga(0) + v_Ga(-2) → In_Ga–v_Ga(-2)", "binding_eV": {"HSE06": 0.13, "r2SCAN": 0.13, "r2SCAN_in_the_large_cell": 0.11}}, {"reaction": "In_Ga(0) + v_Ga(-3) → In_Ga–v_Ga(-3)", "binding_eV": {"HSE06": 0.08, "r2SCAN": 0.07, "r2SCAN_in_the_large_cell": 0.06}}], "by_fermi_level_in_HSE06": [{"fermi_level": "the valence band's top", "reaction": "In_Ga(0) + v_Ga(0) → In_Ga–v_Ga(0)", "binding_eV": {"HSE06": 0.07}}, {"fermi_level": "mid-gap", "reaction": "In_Ga(0) + v_Ga(-2) → In_Ga–v_Ga(-2)", "binding_eV": {"HSE06": 0.13}}, {"fermi_level": "the conduction band's bottom", "reaction": "In_Ga(0) + v_Ga(-3) → In_Ga–v_Ga(-3)", "binding_eV": {"HSE06": 0.08}}], "between_neutral_defects_in_HSE06": {"binding_eV": {"HSE06": 0.07}, "with_their_carriers_in_the_crystal": []}, "further_apart_in_r2SCAN": {"charge": -3, "about": "Some pairings beyond nearest neighbours, on the nearest pair's kinds of site, each relaxed once at its spin, with no search. A negative energy means that it's bound more strongly.", "pairings": [{"sites_apart_Å": 5.67, "energy_above_the_nearest_pair_eV": {"r2SCAN": 0.04}}]}}, "stable_charges_in_HSE06": [0, -1, -2, -3], "charge_transition_levels": [{"transition": "(0/-1)", "above_valence_band_eV": {"HSE06": 0.23, "r2SCAN": 0.1}, "below_conduction_band_in_HSE06_eV": 1.12}, {"transition": "(-1/-2)", "above_valence_band_eV": {"HSE06": 0.44, "r2SCAN": 0.32, "r2SCAN_in_the_large_cell": 0.32}, "below_conduction_band_in_HSE06_eV": 0.9}, {"transition": "(-2/-3)", "above_valence_band_eV": {"HSE06": 0.75, "r2SCAN": 0.6, "r2SCAN_in_the_large_cell": 0.61}, "below_conduction_band_in_HSE06_eV": 0.6}], "parts_alone": {"In_Ga": {"stable_charges_in_HSE06": [0], "charge_transition_levels": []}, "v_Ga": {"stable_charges_in_HSE06": [0, -1, -2, -3], "charge_transition_levels": [{"transition": "(0/-1)", "above_valence_band_eV": {"HSE06": 0.27}, "below_conduction_band_in_HSE06_eV": 1.08}, {"transition": "(-1/-2)", "above_valence_band_eV": {"HSE06": 0.46, "r2SCAN": 0.35, "r2SCAN_in_the_large_cell": 0.33}, "below_conduction_band_in_HSE06_eV": 0.89}, {"transition": "(-2/-3)", "above_valence_band_eV": {"HSE06": 0.69, "r2SCAN": 0.54, "r2SCAN_in_the_large_cell": 0.55}, "below_conduction_band_in_HSE06_eV": 0.66}]}}, "states": [{"method": "HSE06, with r²SCAN's change to the finer mesh in its energy", "charge": 0, "stable_for_fermi_levels_eV": [0.0, 0.23], "net_spin_μB": 3, "structure": "One In lies on a 4-fold site of Ga, with 4 As at 2.60 to 2.62 Å. A 4-fold site of Ga is empty, 3.86 Å from the In. Its largest moments, in μB, are 0.59 on As, 0.43 on As, 0.40 on As and 0.32 on As.", "energy_eV": {"HSE06": 1969.706}, "of_which_Kumagai_Oba_correction_eV": 0, "nearest_atoms": ["In -1.36 -1.37 0.02", "As 0.23 0.24 1.32", "As 2.66 2.67 1.32", "As 2.71 0.01 -1.37", "As -0.06 2.78 -1.44", "As 0.02 -2.95 -1.51", "As -2.95 0.02 -1.50", "As -2.92 -2.92 1.45"], "next_state_found": {"method": "HSE06, with r²SCAN's change to the finer mesh in its energy", "higher_by_eV": {"HSE06": 0.07}, "net_spin_μB": 1, "structure": "One In lies on a 4-fold site of Ga, with 4 As at 2.59 to 2.71 Å. A 4-fold site of Ga is empty, 3.74 Å from the In. Its largest moments, in μB, are 0.53 on As."}}, {"method": "HSE06, with r²SCAN's change to the finer mesh in its energy", "charge": -1, "stable_for_fermi_levels_eV": [0.23, 0.44], "net_spin_μB": 2, "structure": "One In lies on a 4-fold site of Ga, with 4 As at 2.60 to 2.63 Å. A 4-fold site of Ga is empty, 3.82 Å from the In. Its largest moments, in μB, are 0.48 on As, 0.39 on As and 0.23 on As.", "energy_eV": {"HSE06": 1969.936}, "of_which_Kumagai_Oba_correction_eV": 0.13, "nearest_atoms": ["In -1.35 -1.35 0.02", "As 0.28 0.21 1.34", "As 0.13 2.58 -1.29", "As 2.66 2.63 1.33", "As 2.72 -0.03 -1.39", "As -2.93 0.03 -1.52", "As 0.01 -2.96 -1.50", "As -2.91 -2.92 1.45"], "next_state_found": {"method": "HSE06, with r²SCAN's change to the finer mesh in its energy", "higher_by_eV": {"HSE06": 0.01}, "net_spin_μB": 0, "structure": "One In lies on a 4-fold site of Ga, with 4 As at 2.60 to 2.63 Å. A 4-fold site of Ga is empty, 3.81 Å from the In. Its largest moments, in μB, are 0.54 on As, -0.39 on As and -0.10 on As. With opposed moments it may be a broken-symmetry stand-in, in which case the true spin state and the gaps to other spins may differ."}}, {"method": "HSE06, with r²SCAN's change to the finer mesh in its energy", "charge": -2, "stable_for_fermi_levels_eV": [0.44, 0.75], "net_spin_μB": 1, "structure": "One In lies on a 4-fold site of Ga, with 4 As at 2.61 to 2.64 Å. A 4-fold site of Ga is empty, 3.78 Å from the In. Its largest moments, in μB, are 0.42 on As and 0.12 on As.", "energy_eV": {"HSE06": 1970.381}, "of_which_Kumagai_Oba_correction_eV": 0.415, "nearest_atoms": ["In -1.34 -1.34 0.03", "As 0.24 0.25 1.36", "As 0.10 2.59 -1.27", "As 2.61 0.09 -1.29", "As 2.64 2.65 1.35", "As -2.94 0.02 -1.52", "As 0.03 -2.94 -1.52", "As -2.92 -2.92 1.43"]}, {"method": "HSE06, with r²SCAN's change to the finer mesh in its energy", "charge": -3, "stable_for_fermi_levels_eV": [0.75, 1.35], "net_spin_μB": 0, "structure": "One In lies on a 4-fold site of Ga, with 4 As at 2.57 to 2.62 Å. A 4-fold site of Ga is empty, 3.84 Å from the In.", "energy_eV": {"HSE06": 1971.127}, "of_which_Kumagai_Oba_correction_eV": 0.851, "nearest_atoms": ["In 1.36 -1.36 -0.05", "As -0.23 0.23 -1.30", "As -2.60 2.60 -1.19", "As -0.10 2.61 1.31", "As -2.61 0.10 1.31", "As 2.92 0.02 1.53", "As -0.02 -2.92 1.53", "As 2.94 -2.94 -1.42"]}], "search": {"charges_tried": [-5, -4, -3, -2, -1, 0, 1, 2, 3, 4, 5], "r2SCAN_relaxations_in_the_small_cell": 503, "r2SCAN_relaxations_in_the_main_cell": 77, "HSE06_relaxations": 10}, "host_crystal": {"lattice": "relaxed in r²SCAN", "primitive_cell_Å": ["2.8335 -2.8335 0.0000", "-2.8335 0.0000 -2.8333", "2.8335 2.8335 0.0000"], "atoms_Å": ["Ga 0.0000 0.0000 0.0000", "As 1.4167 -1.4167 -1.4167"], "static_permittivity_in_r2SCAN_xx_yy_zz": [13.6, 13.6, 13.6], "supercells": {"small": {"atoms": 64, "nearest_image_Å": 11.3}, "main": {"atoms": 216, "nearest_image_Å": 17.0, "matrix": [[3, 6, 3], [3, 0, 3], [3, 0, -3]], "k_point": [0.23, -0.23, -0.25]}, "large": {"atoms": 440, "nearest_image_Å": 23.7}}}, "notes_on_the_results": {"notes_with_values_in_HSE06_unless_they_name_another_method": ["In_Ga–v_Ga(0) has another spin within 0.1 eV, so its spin is undecided.", "In_Ga–v_Ga(-1) has another spin within 0.1 eV, so its spin is undecided.", "In r²SCAN, at some Fermi levels, the atoms of In_Ga–v_Ga are lower as another defect of charge +1, which isn't counted. There: One As lies on a 4-fold site of Ga, with 3 As at 2.49 to 2.50 Å. One In lies 0.82 Å from a 4-fold site of Ga, with 4 As at 2.69 to 3.41 Å and 2 Ga at 3.18 to 3.24 Å. A 4-fold site of As is empty, 2.33 Å from the As and 1.67 Å from the In. Those two atoms are 3.41 Å apart.", "v_Ga(0) has another spin within 0.1 eV, so its spin is undecided.", "In r²SCAN, at some Fermi levels, the atoms of v_Ga are lower as another defect of charge +1, which isn't counted. There: One As lies on a 4-fold site of Ga, with 3 As at 2.49 Å. A 4-fold site of As is empty, 2.30 Å from the As."]}, "run_times": ["search of many r²SCAN relaxations, four at a time, in the small cell, 15 runs (63 to 64 atoms): 957 to 2,753 s each on 16 vCPUs (AMD EPYC, Intel Xeon).", "r²SCAN relaxation, in the main cell: 72 s on 32 vCPUs (AMD EPYC).", "r²SCAN relaxation, in the main cell, 78 runs: 7 to 21 s each on one H100.", "HSE06 band edges, in the primitive cell (2 atoms): 15 s on 32 vCPUs (AMD EPYC).", "r²SCAN band edges, in the primitive cell, 2 runs (2 atoms): 6 to 25 s each on 32 vCPUs (AMD EPYC).", "HSE06 relaxation, in the main cell, 11 runs: 16 to 85 s each on one H100.", "r²SCAN single point, in the main cell on 2×2×2 k-points: 273 s on 32 vCPUs (AMD EPYC).", "r²SCAN single point, in the main cell on 2×2×2 k-points, 18 runs: 10 to 23 s each on one H100.", "r²SCAN single point, in the main cell, 8 runs: 5 to 8 s each on one H100.", "r²SCAN relaxation, in the large cell, 6 runs: 14 to 68 s each on one H100."]}